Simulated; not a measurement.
{"material": "amorphous Si₆₈Zn₃₂ oxide", "nominal_atomic_percent": {"O": 62.69, "Si": 25.37, "Zn": 11.94}, "how_its_cells_were_made": "The learned potential PET-MAD-S 1.6 cooled 6 melts of about 100 atoms (starting temperature 3800 to 4400 K) at 84 to 96 K/ps, with its pressure corrected to DFT's, to 45% of their starting temperature, and then to 300 K in a few ps. VASP, in r²SCAN+rVV10 without spin, then relaxed each glass's atoms and volume at 0 K. Springs kept the hot anions from pairing. So fast a quench leaves more disorder than a real glass has, and the composition may really crystallise or unmix.", "cell": "Number 5 of 6. One cell's values scatter about the glass's.", "atoms_in_the_cell": {"O": 62, "Si": 25, "Zn": 12}, "structure": {"method": "A learned potential's quench, last relaxed in r²SCAN+rVV10 by our DFT code.", "cubic_cell_side_angstrom": 11.078, "positions_angstrom": {"O": [[8.73, 7.22, 6.35], [6.0, 2.82, 0.98], [6.2, 8.17, 6.53], [2.16, 2.52, 6.92], [1.05, 0.15, 10.46], [5.85, 7.93, 0.33], [5.98, 9.25, 9.29], [2.24, 6.31, 6.53], [6.11, 6.02, 2.15], [1.44, 5.73, 0.04], [4.87, 3.61, 9.25], [2.25, 4.46, 8.79], [9.18, 10.85, 4.8], [1.79, 11.06, 5.93], [4.88, 0.22, 7.53], [3.59, 2.8, 2.13], [1.87, 7.1, 9.05], [0.16, 6.11, 4.49], [10.95, 1.69, 5.66], [6.63, 3.55, 6.16], [8.57, 7.61, 9.04], [8.14, 9.27, 10.96], [2.27, 9.56, 3.65], [3.26, 9.7, 10.25], [2.94, 0.27, 1.25], [4.27, 4.34, 5.73], [5.62, 6.03, 8.27], [10.14, 5.03, 10.48], [3.88, 5.99, 10.24], [7.72, 8.65, 4.43], [9.55, 0.57, 9.51], [9.14, 4.22, 6.83], [2.49, 1.08, 3.73], [4.84, 9.4, 2.8], [10.71, 6.1, 1.85], [6.71, 6.18, 5.04], [0.61, 0.77, 8.03], [10.48, 7.61, 10.83], [0.09, 2.59, 9.92], [6.66, 10.89, 5.48], [5.21, 0.97, 2.75], [6.9, 0.91, 9.71], [10.18, 1.45, 3.14], [3.25, 8.58, 7.37], [8.56, 3.0, 9.84], [9.85, 3.05, 1.08], [5.76, 3.42, 3.63], [8.53, 2.31, 5.0], [1.15, 2.06, 1.62], [2.92, 7.85, 1.7], [0.15, 3.87, 3.17], [4.82, 1.74, 5.42], [6.35, 5.4, 10.65], [7.27, 10.57, 2.89], [3.6, 7.51, 4.27], [5.86, 10.51, 0.66], [4.14, 10.39, 5.17], [8.19, 6.81, 0.58], [3.49, 1.26, 9.98], [8.18, 1.82, 7.55], [9.0, 5.19, 3.75], [0.52, 8.25, 7.13]], "Si": [[7.71, 10.27, 4.41], [10.86, 2.6, 2.25], [7.36, 7.56, 5.55], [2.66, 0.07, 10.73], [5.77, 10.62, 2.28], [5.19, 5.15, 9.58], [1.94, 7.62, 7.51], [9.92, 3.43, 10.58], [2.32, 5.73, 9.77], [0.04, 1.0, 9.51], [6.61, 6.48, 0.75], [9.74, 1.29, 4.67], [2.63, 10.81, 4.6], [8.19, 3.0, 6.45], [5.2, 2.55, 2.29], [1.13, 1.3, 6.61], [5.2, 0.28, 6.0], [10.97, 6.13, 0.27], [5.32, 3.22, 5.22], [2.57, 1.55, 2.18], [3.44, 8.57, 2.99], [8.24, 1.53, 9.17], [8.88, 7.86, 10.63], [6.52, 9.38, 10.8], [10.53, 5.33, 3.24]], "Zn": [[1.9, 6.75, 4.67], [5.69, 5.46, 6.5], [3.07, 2.67, 8.79], [4.39, 8.39, 5.83], [3.78, 8.03, 0.07], [9.55, 5.59, 5.67], [9.93, 7.88, 7.73], [5.55, 2.04, 10.37], [7.13, 5.15, 3.4], [4.23, 9.91, 8.56], [6.7, 7.7, 8.39], [2.54, 4.42, 6.76]]}}, "density": {"method": "The volume that VASP's r²SCAN+rVV10 gave after the learned potential's quench.", "known_error": "It was 4% from the measured density (root mean square) in 45 oxide glasses and dense films.", "g_per_cm3": 3.03}, "thermal_conductivity": {"method": "Calculated by the harmonic theory of Allen and Feldman, in r²SCAN+rVV10 without spin, by our plane-wave PAW DFT code. That relaxed the cell's atoms again at its volume, to 0.003 eV/Å, and found its force constants by perturbation theory, at 500 eV and Γ. They were interpolated to 4×4×4 wavevectors, with the long-ranged forces of the Born charges. A mode's diffusivity sums its couplings to the others by the heat flux, and we gave that sum's delta function a Gaussian's standard deviation of 1.4 meV, which is four spacings of the lower half of the modes. The modes have Bose–Einstein statistics, and the structure is frozen at every temperature. Anharmonicity, the long free paths of sound waves, any electrons' heat and a film's interfaces are left out.", "known_error": "It usually reads low, and it failed its check on films. For about 55 bulk oxide glasses at room temperature, it gave a median 0.8 of the measured value, and 0.65 to 1.1 for eight in ten. About a quarter of those were measured as diffusivities, which we multiplied by our own heat capacities. For 19 oxide and nitride films the median was 0.8 too, but that range was 0.5 to 1.6, and it predicted the changes between one laboratory's films no better than assuming none. In–Zn and In–Ga–Zn oxides read 0.45 to 0.75, and no oxide of Hf or Zr could be checked. Other temperatures are nearly unchecked, and the cold values can be much lower still, as Si₃N₄'s was at 100 K.", "at_300_k_w_per_m_k": 0.66, "along_x_y_and_z_at_300_k_w_per_m_k": [0.734, 0.501, 0.745], "by_temperature_w_per_m_k": {"100 K": 0.359, "150 K": 0.474, "200 K": 0.555, "250 K": 0.614, "300 K": 0.66, "400 K": 0.724, "500 K": 0.766, "600 K": 0.793}}, "dielectric_response": {"method": "Perturbation theory in r²SCAN+rVV10 by our DFT code, on a shifted 2×2×2 mesh, with the ions' part from the harmonic modes at Γ. One soft mode can dominate that part in a cell.", "known_error": "These weren't themselves checked against measurements. In 356 oxide cells both constants were a median 2% above those of a method in VASP, whose static constant erred by about 25% against measured oxides. That one was 1.6 to 1.8 times too high for five of nine films with much La or Zr, and only 0.4 to 0.6 of the four highest measured constants, those of Nb₂O₅, SrTa₂O₆, LaLuO₃ and a bismuth borate.", "electronic_dielectric_constant": 2.5, "static_dielectric_constant": 5.54, "mean_born_charges_e": {"O": -1.67, "Si": 3.18, "Zn": 2.0}}, "run_times": ["r²SCAN+rVV10 relaxation, perturbation theory with a field and Allen–Feldman sums in our DFT code (99 atoms): 464 s on 16 vCPUs (AMD EPYC)."]}